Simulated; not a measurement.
{"formula": "MgCo", "space_group": "Fd-3m", "property": "magnetic ground state among collinear orders", "method": {"name": "r²SCAN", "program": "dft", "known_error": "On metals of V to Ni other than oxides and halides in our tests, it told rightly whether a magnet has a net moment or is an antiferromagnet in 82 of 96, made strong magnets' net moments 14% too large on average, and gave moments to 13 of 22 that have no magnetic order. Its competing phases and elements may have used one too. Put on one zero, their energies agreed within 0.13 meV per atom in nine of ten, but about one magnetic run in fifty ended in another state."}, "notes": ["The moments are spins alone, and a site's is that within a sphere whose radius is about 0.4 of its atom's shortest bond.", "A label such as Co1 counts that element's sites, in the structure's order.", "Moments that are too large can reverse the polarisation's sign, as they do in iron.", "r²SCAN puts the magnetic metals Cr, Fe and Co too low in energy beside many of their compounds, so one that has been made can seem unstable, most of all where that element is among its competing phases.", "In our tests r²SCAN made most magnetic metals' net moments too large, a few by over half. A weak moment can be several times too large, and even a large one may not be real."], "caution": "Some of these results are doubtful; see the notes after them.", "structure": {"origin_choice": 2, "cell": {"a": 11.351}, "sites": [["Mg", "48f", 0.4256, 0.125, 0.125], ["Co", "16c", 0, 0, 0], ["Co", "32e", 0.2016, 0.2016, 0.2016]], "relaxed_in": "r²SCAN", "starting_structure": "a calculated one from the Materials Project"}, "values": {"magnetic_order": "ferromagnetic", "kind_of_order_is_decided_in_this_method": true, "net_moment_μB_per_formula_unit": 1.6, "magnetisation_T": 0.61, "site_moments_μB": {"Mg": -0.06, "Co1": 1.99, "Co2": 1.71}, "spin_polarisation_at_fermi_level_percent": -51, "list_of_orders": [{"order": "parallel spins", "energy_meV_per_magnetic_atom": 0}, {"order": "spins opposed in 1/3 of the Co1–Co2 pairs at 2.42 Å, 2/3 of the Co1–Co1 pairs at 4.01 Å and 2/3 of the Co2–Co2 pairs at 4.16 Å", "energy_meV_per_magnetic_atom": 106}, {"order": "spins opposed in 1/3 of the Co1–Co2 pairs at 2.42 Å, 2/3 of the Co1–Co1 pairs at 4.01 Å and 1/3 of the Co2–Co2 pairs at 4.16 Å", "energy_meV_per_magnetic_atom": 107}, {"order": "spins opposed in all of the Co1–Co2 pairs at 2.42 Å, none of the Co1–Co1 pairs at 4.01 Å and none of the Co2–Co2 pairs at 4.16 Å (1.2 to 1.6 μB on Co)", "energy_meV_per_magnetic_atom": 263}]}, "ground_state": {"method": "r²SCAN", "program": "dft", "energy_above_hull_meV_per_atom": 42}, "notes_on_the_results": {"notes": ["By their coarse meshes of k-points, the list's energies can be several meV off.", "The polarisation is averaged over about 0.1 eV, and is negative since it favours the minority spin.", "This is the lowest state found from ten collinear starts. The list's distances and energies, per Co, are from rougher runs with fewer k-points, on the structure relaxed from parallel spins. With the two compared states relaxed and with the full k-points, the best other state lies 74 meV per Co higher. The list leaves out further states, from +107 up."]}}